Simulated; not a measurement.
{"formula": "K3USe4", "space_group": "P2/c", "property": "magnetic ground state among collinear orders", "method": {"name": "r²SCAN+rVV10", "program": "dft", "known_error": "On compounds of Ce, Yb and the actinides in our tests, it told rightly whether a magnet has a net moment or is an antiferromagnet in 29 of 41, and gave moments to 30 of 43 that have no magnetic order. Its competing phases and elements may have used any of our builds. Put on one zero, their energies agreed within 0.13 meV per atom in nine of ten, but about one magnetic run in fifty ended in another state."}, "notes": ["The moments are spins alone, and a site's is that within a sphere whose radius is about 0.4 of its atom's shortest bond.", "A label such as Se1 counts that element's sites, in the structure's order.", "The values with spin–orbit coupling rest on a further run, with no atom moved and the spins started along c. All the others leave it out. A small change in an actinide's spin doesn't show that the coupling matters little.", "A partly filled 5f shell has several states in r²SCAN, and a calculation can end in one that is up to 0.1 eV per atom above the lowest, with another gap and another ranking of the magnetic orders.", "The moments on uranium are the spins alone, without the orbital moment, which opposes the spin and is usually as large or larger. The real moments on uranium, and their order, may be quite different, or they may vanish.", "r²SCAN puts the filled 5f levels of uranium too high and the empty ones too low, so the real gap may be much wider than r²SCAN's.", "With spin–orbit coupling a gap in r²SCAN+rVV10 is usually too narrow, so it needn't be nearer the real one than the gap without."], "caution": "Some of these results are doubtful; see the notes after them.", "values": {"magnetic_order": "antiferromagnetic", "kind_of_order_is_decided_in_this_method": true, "net_moment_μB_per_formula_unit": 0.0, "site_moments_μB": {"U": [1.34, -1.34], "Se1": [0.06, -0.06]}, "with_spin_orbit": {"sizes_of_spin_moments_μB": {"U": 1.21}}, "without_it_on_the_same_k_points": {"sizes_of_spin_moments_μB": {"U": 1.34}}, "list_of_orders": [{"order": "the ground state's order (spins opposed in all of the U–U pairs at 4.34 Å, none at 7.74 Å and none at 7.90 Å)", "energy_meV_per_magnetic_atom": -11.5}, {"order": "spins opposed in all of the U–U pairs at 4.34 Å, all at 7.74 Å and none at 7.90 Å", "energy_meV_per_magnetic_atom": -11.4}, {"order": "spins opposed in all of the U–U pairs at 4.34 Å, all at 7.74 Å and all at 7.90 Å", "energy_meV_per_magnetic_atom": -11.2}, {"order": "spins opposed in all of the U–U pairs at 4.34 Å, none at 7.74 Å and all at 7.90 Å", "energy_meV_per_magnetic_atom": -11.0}, {"order": "parallel spins", "energy_meV_per_magnetic_atom": 0}]}, "structure": {"cell": {"a": 7.972, "b": 9.02, "c": 7.441, "beta": 109.64}, "sites": [["K", "2e", 0, 0.113, 0.25], ["K", "2e", 0, 0.6173, 0.25], ["K", "2f", 0.5, 0.8851, 0.25], ["U", "2f", 0.5, 0.3765, 0.25], ["Se", "4g", 0.2774, 0.1695, 0.0385], ["Se", "4g", 0.3028, 0.3984, 0.5001]], "relaxed_in": "r²SCAN+rVV10", "starting_structure": "a calculated one from the Alexandria database"}, "ground_state": {"method": "r²SCAN+rVV10", "program": "dft", "energy_above_hull_meV_per_atom": 0}, "notes_on_the_results": {"notes": ["By their coarse meshes of k-points, the list's energies can be several meV off.", "Spins are opposed in all of the U–U pairs at 4.34 Å. The spins form (110) layers 1.4 to 4.3 Å apart, two up and two down.", "This is the lowest state found from ten collinear starts. The list's distances and energies, per U, are from rougher runs with fewer k-points, on the structure relaxed from parallel spins. With the full k-points, and relaxed only where that promised a gain, this state lies 11.5 meV per U below parallel spins. Relaxing this order promised next to no gain, so its structure is the one to which the parallel start relaxed. The list leaves out further states, from −5.9 up.", "The ground state's band edges weren't searched for again with spin–orbit coupling, so its gap with that may be too wide."]}}